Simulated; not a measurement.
{"formula": "Na4SrSi3O9", "space_group": "R32", "property": "refractive index and optical absorption", "method": {"name": "r²SCAN by independent particles, moved to HSE06's gap, without excitons, local fields, phonons or spin–orbit coupling", "program": "dft", "known_error": "In our tests on 54 crystals with direct gaps over 1.2 eV, it missed the refractive index measured below the gap by 3% on average, while Abbe numbers were about a quarter too high, and absorption near the edge was often only half the measured."}, "notes": ["The onsets share the error of HSE06's gap. In our tests on 19 crystals other than halides to which it gave over 6 eV, HSE06 missed the measured gap, mostly an edge of absorption, by 0.65 eV on average, and was usually too narrow.", "The remaining notes are on the crystal's structure and ground state.", "The gap in r²SCAN is typically 20 to 30% too narrow, by our tests."], "structure": {"cell": {"a": 10.779, "c": 6.557}, "sites": [["Na", "3a", 0, 0, 0], ["Na", "9e", 0.4802, 0, 0.5], ["Sr", "3b", 0, 0, 0.5], ["Si", "9d", 0.5339, 0, 0], ["O", "9e", 0.7404, 0, 0.5], ["O", "18f", 0.0634, 0.2022, 0.2309]], "relaxed_in": "r²SCAN", "starting_structure": "a calculated one from the Materials Project"}, "values": {"refractive_index_at_long_wavelengths": 1.57, "electronic_permittivity": 2.47, "refractive_index_at_589_nm": 1.58, "birefringence_at_long_wavelengths": 0.001, "birefringence_at_589_nm": 0.001, "abbe_number": 64, "onset_of_direct_absorption_at_1_per_μm_eV": 6.26, "onset_above_band_gap_eV": 0.21, "onset_of_direct_absorption_at_10_per_μm_eV": 7.57, "direct_absorption_at_589_nm_per_μm": 0, "efficiency_of_an_ideal_solar_cell_0.5_μm_thick_by_direct_absorption_percent": 0.0}, "ground_state": {"method": "r²SCAN", "program": "dft", "energy_above_hull_meV_per_atom": 36, "magnetic_order": "none"}, "notes_on_the_results": {"notes": ["Every transition is moved up by 1.03 eV, which makes the least direct gap 6.06 eV, as in HSE06. That is also its band gap, to within 0.02 eV.", "The transition across r²SCAN's least direct gap, at Γ, is weak: its Kane energy 2|p|²/m is 0.59 eV, as a mean over polarisations (0.00 across c and 1.8 along c). The first transition at that point whose mean Kane energy is 1 eV or more lies 0.90 eV higher.", "Some polarisation reaches 1 per μm at 6.11 eV, and at 6.50 eV all of them do, a spread of 0.40 eV. By axis, it is first reached at 6.50 eV across c and 6.11 eV along c.", "Up to 13 eV, the mean ε₂, smoothed, has a peak of 2.5 at 9.6 eV."]}, "run_times": {"this_property": ["HSE06 single point with band energies (17 atoms, 3×3×3 k-mesh, bands at 4 k-points): 24 s on 16 vCPUs (AMD EPYC).", "r²SCAN single point with independent-particle optics, 2 runs (17 atoms, 80 k-points): 16 s (1 k-point for the optics, 37 empty bands) and 3.2 min (54 empty bands) on 4 vCPUs (AMD EPYC).", "Together these used 20 vCPU-minutes."]}}